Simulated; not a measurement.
{"formula": "TaVO5", "space_group": "Pnma", "property": "effective masses", "method": {"name": "r²SCAN without spin–orbit coupling or phonons, as the bare bands' conductivity masses, averaged over each edge's carriers at 300 K", "program": "The DFT code and BoltzTraP2 26.3.1", "known_error": "In our tests against HSE06 with spin–orbit coupling, r²SCAN's mean masses were 8% off for the electrons of 12 semiconductors and 13% off for the holes of nine, which were mostly too light."}, "notes": ["A carrier's mass is the harmonic mean over directions.", "The distance to the next band is the least at one k-point, among the states within 0.1 eV of the edge.", "Spin–orbit coupling on its heavy atoms can change the masses markedly.", "Coordinates of k are in the reciprocal axes of the conventional cell.", "The remaining notes are on the crystal's structure and ground state.", "In our tests on thirteen oxides of pentavalent V, the gap in r²SCAN was from 13% narrower than the measured one to 30% wider, and more often wider."], "values": {"electron_mass_mₑ": 0.78, "electron_masses_by_direction_mₑ": {"along c": 0.65, "along a": 0.71, "along b": 1.1}, "electron_density_of_states_mass_mₑ": 0.78, "effective_density_of_conduction_states_at_300_K_per_cm3": 1.7e+19, "conduction_bottom_at": "Γ", "distance_to_the_next_conduction_band_eV": 0.08, "hole_mass_mₑ": 2.7, "hole_masses_by_direction_mₑ": {"along b": 1.2, "along c": 5.2, "along a": 21}, "hole_density_of_states_mass_mₑ": 5.8, "effective_density_of_valence_states_at_300_K_per_cm3": 3.5e+20, "valence_top_at": "zone-boundary point k = (0.5, 0, 0.5)", "distance_to_the_next_valence_band_eV": 0.0}, "structure": {"cell": {"a": 11.896, "b": 5.549, "c": 6.975}, "sites": [["Ta", "4c", 0.0586, 0.25, 0.1573], ["V", "4c", 0.3456, 0.25, 0.9701], ["O", "4a", 0, 0, 0], ["O", "4c", 0.2046, 0.25, 0.0276], ["O", "4c", 0.4233, 0.25, 0.1767], ["O", "8d", 0.1238, -0.0006, 0.3417]], "relaxed_in": "r²SCAN", "starting_structure": "a measured one from the Crystallography Open Database"}, "ground_state": {"method": "r²SCAN", "program": "dft", "energy_above_hull_meV_per_atom": 0, "magnetic_order": "none"}, "notes_on_the_results": {"notes": ["Two bands meet at the valence top."]}, "run_times": {"this_property": ["r²SCAN single point with band energies, 6 runs (28 atoms, 24 k-points): from 8 s (bands at 33 k-points) to 97 s (bands at 320 k-points) on 16 vCPUs, summing to 4.6 min.", "BoltzTraP2, band interpolation and Boltzmann transport (28 atoms, 12 bands, 381 irreducible k-points): 11 s on 4 vCPUs (AMD EPYC).", "Together these used 74 vCPU-minutes."]}}